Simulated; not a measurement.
{"formula": "Ca6Se5", "space_group": "C2/m", "property": "refractive index and optical absorption", "method": {"name": "r²SCAN+rVV10 by independent particles, moved to HSE06's gap, without excitons, local fields, phonons or spin–orbit coupling", "program": "dft", "known_error": "In our tests on 54 crystals with direct gaps over 1.2 eV, it missed the refractive index measured below the gap by 3% on average, while Abbe numbers were about a quarter too high, and absorption near the edge was often only half the measured."}, "notes": ["Coordinates of k are in the reciprocal axes of the conventional cell."], "caution": "The crystal's structure or ground state is in some doubt; see the notes after the results.", "structure": {"cell": {"a": 7.194, "b": 12.459, "c": 7.195, "beta": 109.5}, "sites": [["Ca", "4i", 0.2534, 0, 0.7481], ["Ca", "8j", 0.2471, 0.3355, 0.7477], ["Se", "2a", 0, 0, 0], ["Se", "4g", 0, 0.3324, 0], ["Se", "4h", 0, 0.1666, 0.5]], "relaxed_in": "r²SCAN+rVV10", "starting_structure": "a calculated one from the Alexandria database"}, "values": {"refractive_index_at_long_wavelengths": 2.58, "electronic_permittivity": 6.65, "refractive_index_at_589_nm": 2.37, "refractive_index_at_589_nm_by_polarisation": {"at 36° from a": 2.05, "at 16° from c": 2.49, "along b": 2.56}, "birefringence_at_long_wavelengths": 0.016, "birefringence_at_589_nm": 0.513, "abbe_number": null, "onset_of_direct_absorption_at_1_per_μm_eV": 1.12, "onset_above_band_gap_eV": 0.23, "onset_of_direct_absorption_at_10_per_μm_eV": 1.59, "direct_absorption_at_589_nm_per_μm": 20, "efficiency_of_an_ideal_solar_cell_0.5_μm_thick_by_direct_absorption_percent": 24.0}, "ground_state": {"method": "r²SCAN+rVV10", "program": "dft", "energy_above_hull_meV_per_atom": 50, "magnetic_order": "none"}, "notes_on_the_results": {"notes": ["Every transition is moved up by 0.39 eV, which makes the least direct gap 0.99 eV, as in HSE06. The band gap in HSE06 is 0.89 eV, and without phonons nothing is absorbed between the two.", "The transition across r²SCAN+rVV10's least direct gap, at the zone-boundary point k = (0, 1, 0), is forbidden or nearly so: its Kane energy 2|p|²/m is under 0.01 eV. The first transition at that point whose mean Kane energy is 1 eV or more lies 2.89 eV higher.", "Some polarisation reaches 1 per μm at 1.10 eV, and at 1.23 eV all of them do, a spread of 0.13 eV. The first polarisation lies at 29° from a and the last at 50° from c, 88° apart.", "Up to 8 eV, the mean ε₂, smoothed, has peaks of 5.1 at 1.9 eV, 5.6 at 4.7 eV and 6.7 at 6.6 eV.", "Light of 589 nm lies above the direct gap, so the index there is the real part of a complex one, which we haven't tested and which can change fast with the wavelength. The mean index doesn't rise from 656 nm to 486, where it is 2.74 and 2.17, so it has no Abbe number.", "Sunlight (AM1.5G) offers 52.1 mA/cm² above the band gap of 0.89 eV, of which a film 500 nm thick on a mirror, with no reflection at its front, absorbs 43.7 by direct transitions. With only the radiative loss of a perfect absorber with that gap, a film's efficiency would be 24.0%.", "The onsets share the error of HSE06's gap. In our tests on 27 semiconductors to which it gave under 1 eV, HSE06 missed the measured gap by 0.2 eV on average.", "The remaining notes are on the crystal's structure and ground state.", "At its size, the gap in r²SCAN+rVV10 is typically 20 to 40% too narrow, by our tests, and can be under half the real one."]}, "run_times": {"this_property": ["HSE06 single point with band energies (11 atoms, 63 k-points, bands at 6 k-points): 98 s on 16 vCPUs (AMD EPYC).", "r²SCAN+rVV10 single point with independent-particle optics, 2 runs (11 atoms, 96 k-points): 41 s (1 k-point for the optics, 48 empty bands) and 19 min (85 empty bands) on 4 vCPUs (AMD EPYC).", "Together these used 1.8 vCPU-hours."]}}